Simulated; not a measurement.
{"formula": "Y3NiIn5", "space_group": "P-62m", "property": "optical response and colour of a metal", "method": {"name": "r²SCAN", "program": "dft", "known_error": "In our tests on 21 metals, its reflectance near 633 nm missed the measured one by 4 percentage points in the median, but by 19 to 28 in copper, TiN and AuAl₂, and in an earlier test by 38 in VN."}, "notes": ["The spectrum is that of independent particles, without local fields or spin–orbit coupling. The free electrons' damping isn't calculated, but taken as 0.1 eV. The transitions between bands are smeared by 0.1 eV, and their lifetimes, which would smooth peaks and dips, are left out.", "A reflectance is a flat surface's at normal incidence, and the colour is that of its mirror reflection in daylight. They and ε are means over polarisations. The film is free-standing and has that mean ε, and the sunlight is AM1.5G. The sphere is far smaller than the wavelength, and a value for a range is a mean over photon energy. The dip is the lowest clear local minimum from 390 to 750 nm, and its place is only rough.", "The lowest plasmon is taken as the first energy at which ε₁ rises through zero with an ε₂ under 2, or under 5 if that zero is sharp. The strongest peak of energy loss can lie far higher. Over 8 eV ε₁ often grazes zero, so the plasmon can be many eV wide, and another zero could have counted. Its energy hasn't been tested against measurement."], "structure": {"cell": {"a": 7.444, "c": 4.401}, "sites": [["Y", "3f", 0.3914, 0, 0], ["Ni", "1a", 0, 0, 0], ["In", "2d", "1/3", "2/3", 0.5], ["In", "3g", 0.7644, 0, 0.5]], "relaxed_in": "r²SCAN", "starting_structure": "a guess, made by putting other elements into another crystal's structure, and relaxing or resizing it with learned potentials"}, "values": {"unscreened_plasma_energy_of_free_electrons_eV": 2.57, "least_unscreened_plasma_energy_over_polarisations_eV": 2.04, "polarisation_of_plasmon_and_onset": "across c", "lowest_plasmon_eV": 12.61, "interband_onset_eV": null, "reflectance_percent": {"450 nm": 51, "550 nm": 49, "633 nm": 49, "650 nm": 52}, "permittivity_at_633_nm": {"ε1": 1.5, "ε2": 18}, "dip_in_reflectance": {"wavelength_nm": 490, "reflectance_percent": 46}, "interband_ε2": {"0.5 eV": 42, "0.75 eV": 30, "1 eV": 26, "1.25 eV": 29, "1.5 eV": 30, "2 eV": 18, "3 eV": 20, "5 eV": 7.6}, "colour_CIELAB": {"L*": 75, "a*": 2, "b*": -2, "C*": 3}, "sunlight_absorbed_by_an_opaque_piece_percent": 46, "daylight_through_a_10_nm_film_percent": 25, "width_of_hyperbolic_range_eV": 0.0, "absorption_of_a_small_sphere_in_water_um2_per_um3": {"400 to 700 nm": 13, "700 to 1350 nm": 4.5}, "mean_interband_ε2_from_800_to_2500_nm": 31}, "ground_state": {"method": "r²SCAN", "program": "dft", "energy_above_hull_meV_per_atom": 0, "magnetic_order": "none"}, "notes_on_the_results": {"notes": ["The free electrons' plasma energy is 2.57 eV (2.8 across c and 2.0 along c). The plasmon is given for light polarised across c, where the crystal conducts best. That polarisation's ε₁ first rises through zero at 0.48 eV, but with an ε₂ of 39 that is too damped to count as a plasmon. The lowest zero that is sharp, or has little loss, is the plasmon at 12.61 eV.", "Up to 8 eV, the mean ε₂ of the transitions between bands has local peaks of 36 at 1.4 eV and 20 at 2.8 eV. For light polarised across c, the ε₂ of the transitions between bands is already over 1 at 0.3 eV, the lowest energy that is looked at, so no onset is given. A clear window, in which it stays under 1 just above the plasmon, is looked for only where the plasmon lies under 5 eV.", "At 633 nm, by axis, ε is 1.9 + 22i across c and 0.76 + 9.7i along c. Depending on the polarisation, it reflects 54% across c and 40% along c, a contrast of 14 points.", "The absorption of a small sphere of it in water has no strong, clear peak between 0.5 and 5 eV, but rises to 72 μm² per μm³ by 5 eV. The sphere's plasmon needs ε₁ near −3.5 and a small ε₂.", "From 2.82 eV to 3.58 eV, ε₁ is negative for one polarisation and positive for another, and that is the widest of several such stretches. But to count as hyperbolic it has to be larger in size than ε₂ in both, and no such range is 0.05 eV wide. Within that stretch it comes nearest at 3.40 eV, where ε is −5.7 + 15i across c and 3.2 + 14i along c."]}, "run_times": {"this_property": ["r²SCAN single point with independent-particle optics (9 atoms, 360 k-points, 140 bands, k·p interpolation between the k-points): 1.7 min on 4 vCPUs (AMD EPYC)."]}}